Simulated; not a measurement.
{"series": "the passivants of one O vacancy (at O193, a vacancy of O) in a stack of amorphous Al₂O₃ on bixbyite In₂O₃(001), by the passivant", "what_changes": "the passivant", "about": "These values are gathered from the members' own records, and the series may have further members that aren't given here. A pair of members is compared in the methods that have both. The methods disagree on it if two put it in opposite orders, each by more than any stated margin, and it's otherwise too close to tell if one is within that margin. Signs are counted likewise. A percentage is null where the mean size is within the margin. Agreement between methods doesn't show that they're right.", "quantities": [{"quantity": "the binding energy against the free atoms or radicals, in eV, with the Fermi level at mid-gap in bixbyite In₂O₃", "methods_and_checks": ["Plane-wave PAW DFT, with waves that fade out about a cutoff of 510 eV and end at 561, the one k-point (¼, ¼, ¼) and 0.01 eV of Gaussian smearing. The meta-GGA r²SCAN and the screened hybrid HSE06 each relaxed all the atoms, at a fixed lattice. The learned potential PET-MAD proposed the forms. Each defect is in its lowest held charge, and a group such as OH is whole unless a note says otherwise. A layer's band edges are calculated apart, in the same functional on a k-mesh, and lined up by the potential at its inner atoms. They are the bulk material's, and lack a thin layer's confinement, though a monolayer's are those of the lone sheet. A crystal's have r²SCAN's shift from spin–orbit coupling, which nothing else has, and a glass's lie in the tails of its bands. Against 10 measured activation energies of H₂'s reaction with dangling bonds and of the H's loss, with zero-point terms, HSE06 was 0.35 eV off on average (16% of their size). That missed our marks, but beat predicting no change between like cases. The others' mean misses were: HISS 0.36 eV (17%), r²SCAN 0.39 eV (18%). At the Si and Ge of a channel, its barriers counted from H₂ in the gas were on average 0.33 eV too low (21%), and its energies to free an H atom 0.48 eV too high (18%). Some of the measured barriers count from H₂ dissolved in the oxide, which could move that first error by 0.1 eV (6%) either way. Those are all in Si, SiGe, SiC or SiO₂, and no other material's, passivant's or step's energy was checked. r²SCAN's anharmonic X–H stretches were on average 2.6% from 12 measured ones, some of them on free surfaces. That failed our check, as it did no better between like cases than predicting no change. Against 10 measured levels of dangling bonds at Si and SiC under SiO₂, HSE06 was 0.58 eV off on average (28% of the gap). That failed our check, as it did no better between like cases than predicting no change. On Si its +1/0 levels were on average 0.31 eV too low (28%), and its 0/−1 levels 0.13 eV too high (12%). On SiC those of a C adatom over a second-layer C, which may not be the measured centre, were 2.01 eV too high (62%). Against 46 measured levels of main-group defects in bulk crystals, placed in the middle of such stacks' channels, HSE06 gave a value for 43, and was 0.13 eV off on average (7% of the gap). That missed our marks, but beat predicting no change between like cases. Against 24 measured levels of transition metals placed likewise, HSE06 was 0.18 eV off on average (13% of the gap). That passed our check. Against 9 measured levels in insulators, which are less surely assigned, HSE06 gave a value for 7, and was 0.54 eV off on average (8% of the insulator's calculated gap), mostly too low. That missed our marks, but beat predicting no change between like cases. Against 36 measured valence offsets at insulators, HSE06 was 0.73 eV off on average (36% of their size), mostly too low. That missed our marks, but beat predicting no change between like cases. HSE06's isotropic hyperfine couplings were a median of 22% from 9 measured ones. That missed our marks, but beat predicting no change between like cases. On amorphous Al₂O₃ on bixbyite In₂O₃(001): The disorder of so small a cell leaves a built-in field of about 0.5 V/nm in the film, in HSE06, which shifts its levels with depth."], "members": [{"member": "2 F", "note": "At mid-gap HSE06 has the charge +2 when bare, and 0 with the passivant.", "HSE06": 6.17, "HISS": 6.04, "r²SCAN": 7.63}, {"member": "2 H", "note": "At mid-gap HSE06 has the charge +2 when bare, and +4 with the passivant. In HSE06's charge +4 the passivant has left the vacancy's neighbours, and bonds only to O178 and O217. That charge's energies and levels are those of the open vacancy with the passivant beside it. With the passivant: In HSE06 these atoms have left their sites in the clean stack, by up to 1.6 Å: in charge +4, O178. The energies and levels of such a charge include that rearrangement.", "HSE06": 7.68, "HISS": 7.79, "r²SCAN": 7.1}, {"member": "Cl", "note": "At mid-gap HSE06 has the charge +2 when bare, and +1 with the passivant.", "HSE06": 1.77, "HISS": 1.63, "r²SCAN": 2.53}, {"member": "F", "note": "At mid-gap HSE06 has the charge +2 when bare, and +1 with the passivant.", "HSE06": 4.17, "HISS": 4.1, "r²SCAN": 4.94}, {"member": "H", "note": "At mid-gap HSE06 has the charge +2 when bare, and +3 with the passivant. In HSE06's charge +3 the passivant has left the vacancy's neighbours, and bonds only to O178. That charge's energies and levels are those of the open vacancy with the passivant beside it. With the passivant: In HSE06 these atoms have left their sites in the clean stack, by up to 1.6 Å: in charge +3, O178. The energies and levels of such a charge include that rearrangement.", "HSE06": 4.27, "HISS": 4.31, "r²SCAN": 3.98}, {"member": "N", "note": "At mid-gap HSE06 has the charge +2 when bare, and +5 with the passivant. With the passivant: In HSE06 these atoms have left their sites in the clean stack, by up to 2.7 Å: in charge +5 and +4, O178; in charge +3, +2 and +1, O190. The energies and levels of such a charge include that rearrangement. With the passivant: In HSE06's charge +5 and +4 the stack has rebonded well beyond the defect, and an atom over 5 Å away has moved by over 1 Å. Its energy and levels include that rearrangement. ", "r²SCAN": 1.93}]}, {"quantity": "the energy that passivation takes up, in eV, with atoms exchanged with their elements and the Fermi level at mid-gap in bixbyite In₂O₃", "methods_and_checks": ["Plane-wave PAW DFT, with waves that fade out about a cutoff of 510 eV and end at 561, the one k-point (¼, ¼, ¼) and 0.01 eV of Gaussian smearing. The meta-GGA r²SCAN and the screened hybrid HSE06 each relaxed all the atoms, at a fixed lattice. The learned potential PET-MAD proposed the forms. Each defect is in its lowest held charge, and a group such as OH is whole unless a note says otherwise. A layer's band edges are calculated apart, in the same functional on a k-mesh, and lined up by the potential at its inner atoms. They are the bulk material's, and lack a thin layer's confinement, though a monolayer's are those of the lone sheet. A crystal's have r²SCAN's shift from spin–orbit coupling, which nothing else has, and a glass's lie in the tails of its bands. Against 10 measured activation energies of H₂'s reaction with dangling bonds and of the H's loss, with zero-point terms, HSE06 was 0.35 eV off on average (16% of their size). That missed our marks, but beat predicting no change between like cases. The others' mean misses were: HISS 0.36 eV (17%), r²SCAN 0.39 eV (18%). At the Si and Ge of a channel, its barriers counted from H₂ in the gas were on average 0.33 eV too low (21%), and its energies to free an H atom 0.48 eV too high (18%). Some of the measured barriers count from H₂ dissolved in the oxide, which could move that first error by 0.1 eV (6%) either way. Those are all in Si, SiGe, SiC or SiO₂, and no other material's, passivant's or step's energy was checked. r²SCAN's anharmonic X–H stretches were on average 2.6% from 12 measured ones, some of them on free surfaces. That failed our check, as it did no better between like cases than predicting no change. Against 10 measured levels of dangling bonds at Si and SiC under SiO₂, HSE06 was 0.58 eV off on average (28% of the gap). That failed our check, as it did no better between like cases than predicting no change. On Si its +1/0 levels were on average 0.31 eV too low (28%), and its 0/−1 levels 0.13 eV too high (12%). On SiC those of a C adatom over a second-layer C, which may not be the measured centre, were 2.01 eV too high (62%). Against 46 measured levels of main-group defects in bulk crystals, placed in the middle of such stacks' channels, HSE06 gave a value for 43, and was 0.13 eV off on average (7% of the gap). That missed our marks, but beat predicting no change between like cases. Against 24 measured levels of transition metals placed likewise, HSE06 was 0.18 eV off on average (13% of the gap). That passed our check. Against 9 measured levels in insulators, which are less surely assigned, HSE06 gave a value for 7, and was 0.54 eV off on average (8% of the insulator's calculated gap), mostly too low. That missed our marks, but beat predicting no change between like cases. Against 36 measured valence offsets at insulators, HSE06 was 0.73 eV off on average (36% of their size), mostly too low. That missed our marks, but beat predicting no change between like cases. HSE06's isotropic hyperfine couplings were a median of 22% from 9 measured ones. That missed our marks, but beat predicting no change between like cases. On amorphous Al₂O₃ on bixbyite In₂O₃(001): The disorder of so small a cell leaves a built-in field of about 0.5 V/nm in the film, in HSE06, which shifts its levels with depth."], "members": [{"member": "2 F", "note": "At mid-gap HSE06 has the charge +2 when bare, and 0 with the passivant.", "HSE06": -4.62, "HISS": -4.74, "r²SCAN": -5.92}, {"member": "2 H", "note": "At mid-gap HSE06 has the charge +2 when bare, and +4 with the passivant. In HSE06's charge +4 the passivant has left the vacancy's neighbours, and bonds only to O178 and O217. That charge's energies and levels are those of the open vacancy with the passivant beside it. With the passivant: In HSE06 these atoms have left their sites in the clean stack, by up to 1.6 Å: in charge +4, O178. The energies and levels of such a charge include that rearrangement.", "HSE06": -3.15, "HISS": -3.27, "r²SCAN": -2.43}, {"member": "Cl", "note": "At mid-gap HSE06 has the charge +2 when bare, and +1 with the passivant.", "r²SCAN": -1.23}, {"member": "F", "note": "At mid-gap HSE06 has the charge +2 when bare, and +1 with the passivant.", "HSE06": -3.39, "HISS": -3.45, "r²SCAN": -4.08}, {"member": "H", "note": "At mid-gap HSE06 has the charge +2 when bare, and +3 with the passivant. In HSE06's charge +3 the passivant has left the vacancy's neighbours, and bonds only to O178. That charge's energies and levels are those of the open vacancy with the passivant beside it. With the passivant: In HSE06 these atoms have left their sites in the clean stack, by up to 1.6 Å: in charge +3, O178. The energies and levels of such a charge include that rearrangement.", "HSE06": -2.0, "HISS": -2.05, "r²SCAN": -1.65}, {"member": "N", "note": "At mid-gap HSE06 has the charge +2 when bare, and +5 with the passivant. With the passivant: In HSE06 these atoms have left their sites in the clean stack, by up to 2.7 Å: in charge +5 and +4, O178; in charge +3, +2 and +1, O190. The energies and levels of such a charge include that rearrangement. With the passivant: In HSE06's charge +5 and +4 the stack has rebonded well beyond the defect, and an atom over 5 Å away has moved by over 1 Å. Its energy and levels include that rearrangement. ", "r²SCAN": 2.86}]}, {"quantity": "the level +4/+2 with the passivant, in eV over the valence edge of bixbyite In₂O₃", "methods_and_checks": ["Plane-wave PAW DFT, with waves that fade out about a cutoff of 510 eV and end at 561, the one k-point (¼, ¼, ¼) and 0.01 eV of Gaussian smearing. The meta-GGA r²SCAN and the screened hybrid HSE06 each relaxed all the atoms, at a fixed lattice. The learned potential PET-MAD proposed the forms. Each defect is in its lowest held charge, and a group such as OH is whole unless a note says otherwise. A layer's band edges are calculated apart, in the same functional on a k-mesh, and lined up by the potential at its inner atoms. They are the bulk material's, and lack a thin layer's confinement, though a monolayer's are those of the lone sheet. A crystal's have r²SCAN's shift from spin–orbit coupling, which nothing else has, and a glass's lie in the tails of its bands. Against 10 measured activation energies of H₂'s reaction with dangling bonds and of the H's loss, with zero-point terms, HSE06 was 0.35 eV off on average (16% of their size). That missed our marks, but beat predicting no change between like cases. The others' mean misses were: HISS 0.36 eV (17%), r²SCAN 0.39 eV (18%). At the Si and Ge of a channel, its barriers counted from H₂ in the gas were on average 0.33 eV too low (21%), and its energies to free an H atom 0.48 eV too high (18%). Some of the measured barriers count from H₂ dissolved in the oxide, which could move that first error by 0.1 eV (6%) either way. Those are all in Si, SiGe, SiC or SiO₂, and no other material's, passivant's or step's energy was checked. r²SCAN's anharmonic X–H stretches were on average 2.6% from 12 measured ones, some of them on free surfaces. That failed our check, as it did no better between like cases than predicting no change. Against 10 measured levels of dangling bonds at Si and SiC under SiO₂, HSE06 was 0.58 eV off on average (28% of the gap). That failed our check, as it did no better between like cases than predicting no change. On Si its +1/0 levels were on average 0.31 eV too low (28%), and its 0/−1 levels 0.13 eV too high (12%). On SiC those of a C adatom over a second-layer C, which may not be the measured centre, were 2.01 eV too high (62%). Against 46 measured levels of main-group defects in bulk crystals, placed in the middle of such stacks' channels, HSE06 gave a value for 43, and was 0.13 eV off on average (7% of the gap). That missed our marks, but beat predicting no change between like cases. Against 24 measured levels of transition metals placed likewise, HSE06 was 0.18 eV off on average (13% of the gap). That passed our check. Against 9 measured levels in insulators, which are less surely assigned, HSE06 gave a value for 7, and was 0.54 eV off on average (8% of the insulator's calculated gap), mostly too low. That missed our marks, but beat predicting no change between like cases. Against 36 measured valence offsets at insulators, HSE06 was 0.73 eV off on average (36% of their size), mostly too low. That missed our marks, but beat predicting no change between like cases. HSE06's isotropic hyperfine couplings were a median of 22% from 9 measured ones. That missed our marks, but beat predicting no change between like cases. On amorphous Al₂O₃ on bixbyite In₂O₃(001): The disorder of so small a cell leaves a built-in field of about 0.5 V/nm in the film, in HSE06, which shifts its levels with depth."], "members": [{"member": "2 H", "note": "In HSE06's charge +4 the passivant has left the vacancy's neighbours, and bonds only to O178 and O217. That charge's energies and levels are those of the open vacancy with the passivant beside it. With the passivant: In HSE06 these atoms have left their sites in the clean stack, by up to 1.6 Å: in charge +4, O178. The energies and levels of such a charge include that rearrangement.", "HSE06": 2.91, "HISS": 3.48, "TASK": 1.85, "r²SCAN": 1.99}, {"member": "N", "note": "With the passivant: In HSE06 these atoms have left their sites in the clean stack, by up to 2.7 Å: in charge +5 and +4, O178; in charge +3, +2 and +1, O190. The energies and levels of such a charge include that rearrangement. With the passivant: In HSE06's charge +5 and +4 the stack has rebonded well beyond the defect, and an atom over 5 Å away has moved by over 1 Å. Its energy and levels include that rearrangement. "}]}]}